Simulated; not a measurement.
{"formula": "KPuVO5", "space_group": "C2/c", "property": "refractive index and optical absorption", "method": {"name": "r²SCAN by independent particles, moved to HSE06's gap, without excitons, local fields, phonons or spin–orbit coupling", "program": "dft", "known_error": "We have no test on magnets, and in our tests on 54 other crystals with direct gaps over 1.2 eV, it missed the refractive index measured below the gap by 3% on average."}, "notes": ["Spin–orbit coupling, which is left out, splits a partly filled f shell, and may change the gap and this spectrum markedly.", "The onsets share the error of HSE06's gap. We have no test on such magnets, and in our tests on four magnetic dioxides of actinides HSE06 missed the measured gap by 0.3 eV on average.", "The remaining notes are on the crystal's structure and ground state.", "A partly filled 5f shell has several states in r²SCAN, and a calculation can end in one that is up to 0.1 eV per atom above the lowest, with another gap and another ranking of the magnetic orders.", "r²SCAN puts the filled 5f levels of plutonium too high and the empty ones too low, so the real gap may be much wider than r²SCAN's, as it was by 1.5 to 2 eV in our tests of three dioxides.", "With spin–orbit coupling a gap in r²SCAN is usually too narrow, so it needn't be nearer the real one than the gap without.", "r²SCAN can choose the wrong magnetic order, or give one to a crystal that really has none."], "caution": "Some of these results are doubtful; see the notes after them.", "structure": {"cell": {"a": 7.461, "b": 9.848, "c": 7.887, "beta": 114.78}, "sites": [["K", "4e", 0, 0.3345, 0.25], ["Pu", "4a", 0, 0, 0], ["V", "4e", 0, 0.6849, 0.25], ["O", "4e", 0, 0.0691, 0.25], ["O", "8f", 0.0889, 0.2144, 0.6234], ["O", "8f", 0.1816, 0.4196, 0.8973]], "relaxed_in": "r²SCAN", "starting_structure": "a calculated one from the Alexandria database"}, "values": {"refractive_index_at_long_wavelengths": 2.0, "electronic_permittivity": 3.98, "refractive_index_at_589_nm": 2.08, "refractive_index_at_589_nm_by_polarisation": {"nearly perpendicular to the bc plane": 1.94, "along b": 2.0, "at 3° from c": 2.29}, "birefringence_at_long_wavelengths": 0.253, "birefringence_at_589_nm": 0.346, "abbe_number": null, "onset_of_direct_absorption_at_1_per_μm_eV": 3.08, "onset_above_band_gap_eV": 0.51, "onset_of_direct_absorption_at_10_per_μm_eV": 3.16, "direct_absorption_at_589_nm_per_μm": 0, "efficiency_of_an_ideal_solar_cell_0.5_μm_thick_by_direct_absorption_percent": 3.4}, "ground_state": {"method": "r²SCAN", "program": "dft", "energy_above_hull_meV_per_atom": 47, "magnetic_order": "ferromagnetic", "kind_of_order_is_decided_in_this_method": false}, "notes_on_the_results": {"notes": ["Every transition is moved up by 1.78 eV, which makes the least direct gap 2.64 eV, as in HSE06. The band gap in HSE06 is 2.57 eV, and without phonons nothing is absorbed between the two.", "The transition across r²SCAN's least direct gap, at Γ, is forbidden or nearly so: its Kane energy 2|p|²/m is under 0.01 eV. No transition at that point up to 3.0 eV higher has a mean Kane energy of 1 eV.", "Direct absorption that is under 1 per μm, but can still matter in a thick piece, begins at the least direct gap of 2.64 eV.", "The polarisations' onsets lie close together: their spread, from where one reaches 1 per μm to where all do, is 0.07 eV.", "Up to 10 eV, the mean ε₂, smoothed by 0.1 eV, has peaks of 1.9 at 3.3 eV, 1.4 at 4.5 eV, 4.9 at 6.3 eV and 4.3 at 8.6 eV.", "The mean index rises by 0.0901 from 656 to 486 nm, for an Abbe number of 12.0, which doesn't count, since the crystal absorbs at or near those wavelengths.", "Sunlight (AM1.5G) offers 5.3 mA/cm² above the band gap of 2.57 eV, of which a film 500 nm thick on a mirror, with no reflection at its front, absorbs 1.7 by direct transitions. With only the radiative loss of a perfect absorber with that gap, a film's efficiency would be 3.4%. That is as uncertain as the absorption near the edge.", "The shift exceeds the gap that it corrects, so the strength of the absorption near the edge is uncertain. Where that absorption is strong, the index is uncertain too, even at long wavelengths. In a magnet one shift for all transitions is crude, and those within an ion's own shell, which colour many such crystals, are missing. With Pu, spin–orbit coupling could lower the edge by anything from almost nothing to about 1.2 eV, and no value from this spectrum is corrected for that. If p, d or f levels of Pu form a band edge, spin–orbit coupling mixes them, which can brighten a weak or forbidden transition, though not one that parity forbids. r²SCAN misplaces the f levels of Pu, so the transitions from or to them are unreliable.", "The remaining notes are on the crystal's structure and ground state.", "The ground state's moments on plutonium are the spins alone, without the orbital moments that spin–orbit coupling brings. The real moments on plutonium, and their order, may be quite different, or they may vanish.", "The magnetic order is undecided, since the lowest states are too close to rank with confidence."]}, "run_times": {"this_property": ["HSE06 single point with band energies, 2 runs (16 atoms, 30 k-points, bands at 6 k-points, spin-polarised): 5.2 to 6.7 min each on 16 vCPUs (Intel Xeon).", "PBEsol+U single point, 2 runs (16 atoms, 12 k-points, spin-polarised): 12 to 15 s each on 4 vCPUs (Intel Xeon).", "PBEsol+U search for the lowest filling of the orbitals (16 atoms, 12 k-points, spin-polarised, light settings): 60 s on 4 vCPUs (Intel Xeon).", "r²SCAN single point with independent-particle optics, 2 runs (16 atoms, 160 k-points, spin-polarised): 1.7 min (1 k-point for the optics, 56 empty bands) and 9.9 min (88 empty bands, k·p interpolation between the k-points) on 16 vCPUs (Intel Xeon).", "Together these used 6.4 vCPU-hours."]}}